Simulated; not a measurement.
{"formula": "RbCaUCl6", "space_group": "P-31c", "property": "orbital make-up of the electronic states", "method": {"name": "r²SCAN+U (U = 1 eV on uranium), with Löwdin's projections of the states", "program": "dft", "known_error": "We haven't tested it with a U on an f shell, and without a U another choice of orbitals often changes a share by 10 to 60% of itself, and typically moves a centre by 0.1 eV, or by 0.3 for an early metal's d and 0.7 for a metal's p."}, "notes": ["The DFT code projects the states on free atoms' orbitals, made orthogonal by Löwdin's method, and our own script averages over energy, so counts and shares are approximate.", "A shell's centre is the mean energy of the middle 80% of its filled states, over all its element's atoms, and its marks are the means around their 10% and 90% points. Its count includes its share of the bonds, so a formally empty shell has one too.", "Energies are from the valence-band top, and states are counted down to −12 eV, or −17 for Rb 4p, U 6d and Cl 3p. A shell may have gaps between its marks, so its centre is a mean and needn't be a level. Weight in a distant band can pull a mark far out, and the centre too.", "The U lowers the filled states of the shell that it acts on and raises the empty ones, so these figures depend on its size.", "In reality the 5f states of U are much changed by spin–orbit coupling and by correlation, which are left out, so their figures are only a rough guide.", "The shares of the highest filled and the lowest empty state are means over any states that are degenerate with them. Those within 0.3 eV can differ, since a flatter band nearby can outweigh that state.", "The rest of the states lies in shells that aren't named, such as most elements' outer s, or in no orbital, as between the atoms. Most metals' empty p shells aren't projected on, so their neighbours' counts and shares take in part of that weight.", "The empty d shell of Ca is projected on for the shares, and not for the counts.", "The d shells of Ca and U are wide enough to take in part of the neighbours' states, so their weight in the filled states can be too high.", "These states are calculated without spin–orbit coupling, which would split Rb 4p.", "The remaining notes are on the crystal's structure and ground state.", "The ground state's moments on uranium are the spins alone, without the orbital moments that spin–orbit coupling brings. The real moments on uranium, and their order, may be quite different, or they may vanish.", "In our tests on UO₂, CeO₂ and CeF₃, the gap in r²SCAN+U was about 1 to 3 eV too narrow (against the measured gaps in Chen and Kaltsoyannis, J. Phys. Chem. C 126, 11426, 2022; Lukens et al., Chemical Science, 2023; and Itoh et al., Journal of Luminescence, 2009).", "With spin–orbit coupling a gap in r²SCAN+U is usually too narrow, so it needn't be nearer the real one than the gap without.", "r²SCAN+U can choose the wrong magnetic order, or give one to a crystal that really has none."], "caution": "The crystal's structure or ground state is in some doubt; see the notes after the results.", "values": {"filled_shells": {"Rb 4p": {"electrons_per_atom": 6.0, "centre_eV": -11.33, "lower_mark_eV": -11.3, "upper_mark_eV": -11.3}, "U 6d": {"electrons_per_atom": 1.6, "centre_eV": null, "lower_mark_eV": null, "upper_mark_eV": -4.0}, "U 5f": {"electrons_per_atom": 3.2, "centre_eV": -0.07, "lower_mark_eV": -2.1, "upper_mark_eV": 0.0}, "Cl 3p": {"electrons_per_atom": 5.6, "centre_eV": -4.06, "lower_mark_eV": -4.9, "upper_mark_eV": -3.5}}, "shares_within_0.3_eV_of_the_valence_band_top_percent": {"U 5f": 96, "Cl 3p": 3, "the rest": 1}, "shares_within_0.3_eV_of_the_conduction_band_bottom_percent": {"U 5f": 81, "U 6d": 7, "Ca 3d": 4, "Cl 3p": 4, "the rest": 4}, "shares_of_the_highest_filled_state_percent": {"U 5f": 96, "Cl 3p": 4}, "shares_of_the_lowest_empty_state_percent": {"U 5f": 58, "U 6d": 22, "Ca 3d": 11, "Cl 3p": 3, "the rest": 5}, "other_spins_edge_below_the_valence_band_top_eV": 3.37, "other_spins_edge_above_the_conduction_band_bottom_eV": 0.52, "top_and_bottom_have_opposite_spins": false}, "structure": {"cell": {"a": 7.257, "c": 13.885}, "sites": [["Rb", "2b", 0, 0, 0], ["Ca", "2c", "1/3", "2/3", 0.25], ["U", "2d", "2/3", "1/3", 0.25], ["Cl", "12i", 0.0037, 0.374, 0.1391]], "relaxed_in": "r²SCAN+U (U = 1 eV on uranium)", "starting_structure": "a calculated one from the Alexandria database"}, "ground_state": {"method": "r²SCAN+U", "program": "dft", "energy_above_hull_meV_per_atom": 34, "magnetic_order": "ferromagnetic", "kind_of_order_is_decided_in_this_method": false}, "notes_on_the_results": {"notes": ["Part of U 6d lies far down, among the s bands, which pull its lower mark down to −16.3 eV, and can pull its centre too, which comes out at −6.62 eV, so neither is given as a value.", "The highest energy at which Rb 4p holds most of the states is −11.30 eV, and the next band begins 6.15 eV above that.", "The remaining notes are on the crystal's structure and ground state.", "The magnetic order is undecided, since the lowest states are too close to rank with confidence. The spins lie 7.3 Å or more apart and hardly couple, so they would be paramagnetic at all but the lowest temperatures.", "The electrons with a U may settle in several states, and this is the lowest that a search found in this cell."]}, "run_times": {"this_property": ["r²SCAN+U single point with density of states, 2 runs (18 atoms, 48 k-points, 324-point k-mesh for the density of states, spin-polarised): 37 to 38 s each on 16 vCPUs (AMD EPYC).", "Of these, the runs added for the analysis of the shells (methods run: r²SCAN+U) used 10 vCPU-minutes.", "Of these, the runs added for the analysis of the band edges (methods run: r²SCAN+U) used 9.9 vCPU-minutes.", "A calculation may also rest on runs that weren't added for it."]}}